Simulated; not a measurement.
{"material": "amorphous SiO₂/largely crystalline HfO₂ with an oxide layer of U", "family": "dipole layers between amorphous silica and largely crystalline hafnia", "design": {"dopant": "U", "codopant": null, "share": 50}, "added_cations_1e14_per_cm2": {"U": 7.26}, "method": "Learned potentials made this structure. NEP89 quenched the two films, and PET-MAD relaxed them, and then, with every mass set to 25 u, melted the middle of the stack at 5000 K, held it at 3200 K for 4.5 ps, cooled it to 1400 K in 9 ps and then to 100 K, and relaxed it. r²SCAN at 500 eV (PAW, Γ point, dipole correction) then relaxed it for up to 12 steps, towards 0.12 eV/Å. Atoms tagged 0 stayed where the potentials put them, and those tagged 2 moved as one body. The undoped stacks' and crystalline oxides' values were calculated beforehand in the DFT code, with the same PAW files. A threshold shift is the vacuum step of a blank, which is the same stack with a layer of HfO₂, less this stack's.", "check_against_measurements": "This method missed its check: for six elements, differences between mean shifts were 0.32 V off, where 0.25 was allowed and predicting no change gives 0.44. That supports a large change's direction, and not its size. The other quantities are unchecked. No measured shift was compared for U.", "limits": "There is no silicon channel, gate metal or fixed charge, and the layer was put at the interface by hand. The potentials have no explicit long-range electrostatics. PET-MAD's energies favour large dipoles more than r²SCAN's do, so it probably exaggerates differences between layers. The slab's free faces can set its gap. The melt's height is fixed by an assumed volume for each oxide, which the added thickness mostly repeats.", "note": "This is one small glass. Its step scatters from glass to glass by 0.6 to 1.2 V, depending on the layer, so only the mean of many is a prediction. A state's shares are as the DFT code divides it among the atoms, and another division would give other shares.", "zero_of_the_shifts": "The blank only adds HfO₂ to HfO₂, which should shift nothing, yet its vacuum step lies 0.26 ± 0.05 V from that of the stack with no layer, for an unknown cause. So the zero of these shifts is unsure by about that much, and those from the blank were mostly more negative than the measured ones.", "threshold_shift_of_all_cells_V": {"mean": -0.264, "standard_error": 0.067, "cells": 119, "mean_from_the_stack_with_no_layer": -0.005}, "r2SCAN": {"vacuum_step_hafnia_less_silica_eV": -1.579, "slab_gap_eV": 1.494, "highest_filled_state_shares": {"O": 0.95, "Si": 0.0, "Hf": 0.05, "U": 0.0}, "lowest_empty_state_shares": {"O": 0.1, "Si": 0.0, "Hf": 0.0, "U": 0.89}, "threshold_shift_V": -0.096, "largest_force_left_eV_per_angstrom": 0.399, "dopants": {"U": {"effective_coordination_number": 4.63, "oxygen_bond_angstrom": 2.02, "share_of_its_oxygens_on_Si": 0.34, "share_of_its_oxygens_on_Hf": 0.4}}, "Si_O_Si_bridges": 42, "oxygens_on_one_Si": 12, "O_O_bonds": 0}, "structure_from_the_learned_potentials": {"cell_angstrom": [10.5, 10.5, 31.0], "elements": "O O O Si O O O Si Si Si O O O O Si O O O O O O O O O O Si Si O O O Si Si O Si O O Si O O O Si Si Si O Si O O Si O O O O O O O O Si O Si O O Si Si O Si O Si Si O Si O O O Hf O O Hf O O Hf O O O Hf O O Hf Hf Hf O O Hf Hf O O O Hf Hf O O O O O O O Hf O Hf Hf Hf O O O O O O O Hf O O Hf O O Hf O Hf O O O Hf Hf O Hf O O O O O O O O Hf Hf O O O O O O U O U O O U O O O O O O O U U U U O O U O O O O O O O", "tags": "10011101101011011000001010011010111000100000101001110010001011000011011122122111111212222111221121222212211112121222111122112111111121211222212111111111111111111111111111111111", "positions_angstrom": [[8.715, 9.19, 12.514], [8.244, 7.063, 5.349], [1.873, 1.411, 7.168], [2.952, 3.408, 14.373], [3.266, 6.087, 12.692], [2.488, 6.23, 10.282], [1.326, 9.439, 7.438], [6.761, 5.94, 10.866], [9.877, 2.828, 9.761], [7.905, 9.722, 8.645], [9.048, 0.508, 14.272], [9.821, 8.393, 6.628], [7.458, 7.236, 11.5], [2.188, 3.234, 12.93], [4.308, 3.884, 6.558], [4.311, 8.019, 16.672], [5.948, 2.835, 10.16], [9.495, 9.501, 8.974], [7.973, 9.884, 5.434], [5.726, 4.216, 5.834], [7.394, 2.097, 5.702], [3.8, 10.243, 7.663], [0.793, 2.761, 10.56], [7.485, 3.846, 7.751], [7.256, 5.867, 9.331], [7.238, 3.66, 6.138], [0.405, 1.994, 6.918], [8.518, 2.3, 10.516], [1.83, 5.976, 17.972], [1.698, 5.361, 7.904], [4.67, 9.825, 12.663], [2.68, 9.256, 8.285], [3.726, 4.028, 10.74], [2.369, 9.951, 11.173], [7.102, 2.258, 12.727], [7.784, 0.582, 7.764], [1.443, 4.853, 6.374], [3.001, 4.612, 5.863], [3.97, 9.75, 11.205], [8.394, 4.509, 5.36], [8.338, 4.94, 8.609], [3.43, 1.327, 7.558], [1.965, 6.646, 8.844], [0.536, 7.417, 8.901], [7.417, 8.844, 11.617], [4.382, 4.26, 8.162], [9.505, 4.39, 9.56], [0.031, 8.687, 8.03], [7.431, 8.528, 7.606], [2.06, 9.916, 9.624], [4.611, 0.917, 12.965], [6.156, 9.263, 12.525], [0.649, 3.451, 6.281], [0.347, 5.81, 5.571], [7.26, 9.578, 10.138], [4.195, 2.248, 6.471], [9.213, 5.822, 5.886], [9.158, 5.789, 7.513], [7.174, 2.945, 11.254], [9.852, 1.128, 6.038], [3.714, 8.998, 13.681], [1.212, 2.269, 12.054], [8.248, 0.815, 6.21], [3.086, 7.684, 8.225], [8.273, 8.459, 6.191], [10.147, 2.132, 8.313], [3.665, 5.601, 11.203], [4.501, 3.28, 9.523], [3.798, 1.894, 9.03], [9.293, 9.386, 14.029], [8.916, 4.419, 14.376], [5.16, 6.157, 10.885], [9.206, 0.91, 23.375], [5.283, 9.746, 24.076], [7.228, 2.478, 15.401], [4.009, 2.604, 25.273], [5.482, 6.067, 23.763], [8.875, 9.919, 18.428], [6.604, 7.512, 20.149], [4.188, 4.198, 21.185], [8.109, 5.35, 20.224], [10.388, 5.739, 21.607], [5.997, 0.834, 19.597], [2.902, 7.629, 25.02], [5.664, 4.297, 19.869], [1.114, 4.28, 23.58], [5.376, 2.534, 23.733], [7.836, 0.867, 24.911], [0.444, 6.276, 23.563], [9.547, 7.79, 22.904], [5.135, 9.435, 21.843], [7.895, 0.337, 19.909], [2.662, 4.283, 24.882], [3.463, 9.584, 25.468], [8.982, 3.722, 23.095], [7.147, 3.903, 17.928], [0.044, 2.478, 23.84], [1.61, 2.608, 19.981], [6.081, 8.015, 24.565], [6.931, 5.854, 25.26], [3.868, 4.187, 23.237], [6.396, 4.252, 23.356], [2.339, 7.557, 20.51], [8.796, 9.388, 24.873], [1.208, 8.224, 24.11], [1.077, 6.102, 19.787], [7.806, 6.844, 17.611], [3.492, 6.205, 16.993], [9.323, 3.953, 21.156], [8.057, 7.488, 24.434], [8.213, 9.43, 21.181], [9.205, 2.537, 25.393], [0.399, 2.609, 21.639], [1.531, 2.613, 25.445], [1.632, 6.038, 25.324], [1.186, 0.621, 23.905], [1.052, 8.85, 18.158], [8.442, 7.351, 21.086], [4.709, 4.646, 17.251], [5.67, 10.458, 15.148], [10.293, 9.717, 23.311], [3.936, 7.657, 23.361], [4.822, 6.042, 21.679], [6.515, 5.879, 18.884], [6.22, 10.424, 25.651], [5.239, 3.07, 18.276], [0.415, 9.643, 21.37], [10.302, 7.118, 16.243], [7.301, 6.778, 22.717], [4.484, 0.639, 21.009], [8.984, 3.308, 18.163], [9.516, 1.935, 16.96], [7.968, 4.18, 24.758], [0.324, 8.841, 13.995], [6.499, 0.805, 23.346], [2.31, 7.092, 15.36], [2.45, 0.762, 20.917], [6.73, 2.619, 25.241], [9.361, 5.913, 24.77], [3.886, 0.807, 23.397], [4.087, 5.895, 25.282], [4.54, 7.763, 20.69], [2.761, 1.003, 25.044], [5.084, 2.427, 21.715], [4.608, 3.531, 14.095], [8.562, 2.28, 19.995], [3.902, 9.534, 19.557], [8.562, 8.804, 15.364], [2.557, 4.642, 15.341], [4.817, 9.87, 17.347], [2.978, 1.971, 15.158], [1.226, 1.493, 16.679], [4.568, 6.698, 18.879], [1.808, 2.94, 17.683], [9.216, 8.266, 17.338], [5.189, 1.598, 16.962], [9.903, 7.348, 19.506], [0.44, 3.059, 15.149], [0.032, 4.036, 19.45], [0.605, 5.927, 13.673], [0.641, 10.488, 15.933], [2.314, 4.569, 20.565], [0.297, 5.175, 15.394], [5.363, 1.749, 14.681], [8.882, 2.482, 14.253], [1.595, 9.653, 19.767], [10.264, 2.27, 12.768], [7.271, 4.562, 11.563], [2.045, 7.688, 13.563], [3.688, 2.577, 19.59], [9.935, 4.703, 17.019], [3.051, 0.038, 17.231], [1.719, 8.579, 11.787], [6.532, 9.353, 17.638], [1.817, 0.765, 11.922], [0.81, 0.998, 18.961]]}, "structure_after_r2SCAN": {"cell_angstrom": [10.5, 10.5, 31.0], "elements": "O O O Si O O O Si Si Si O O O O Si O O O O O O O O O O Si Si O O O Si Si O Si O O Si O O O Si Si Si O Si O O Si O O O O O O O O Si O Si O O Si Si O Si O Si Si O Si O O O Hf O O Hf O O Hf O O O Hf O O Hf Hf Hf O O Hf Hf O O O Hf Hf O O O O O O O Hf O Hf Hf Hf O O O O O O O Hf O O Hf O O Hf O Hf O O O Hf Hf O Hf O O O O O O O O Hf Hf O O O O O O U O U O O U O O O O O O O U U U U O O U O O O O O O O", "tags": "10011101101011011000001010011010111000100000101001110010001011000011011122122111111212222111221121222212211112121222111122112111111121211222212111111111111111111111111111111111", "positions_angstrom": [[8.7, 9.127, 12.554], [8.244, 7.063, 5.349], [1.873, 1.411, 7.168], [2.841, 3.288, 14.385], [3.157, 5.996, 12.705], [2.496, 6.227, 10.279], [1.326, 9.439, 7.438], [6.744, 5.907, 10.873], [9.85, 2.812, 9.75], [7.905, 9.722, 8.645], [8.913, 0.368, 14.385], [9.821, 8.393, 6.628], [7.465, 7.196, 11.492], [2.071, 3.124, 12.959], [4.308, 3.884, 6.558], [4.244, 8.092, 16.956], [5.927, 2.832, 10.162], [9.495, 9.501, 8.974], [7.973, 9.884, 5.434], [5.726, 4.216, 5.834], [7.394, 2.097, 5.702], [3.8, 10.243, 7.663], [0.726, 2.691, 10.61], [7.485, 3.846, 7.751], [7.229, 5.838, 9.338], [7.238, 3.66, 6.138], [0.405, 1.994, 6.918], [8.485, 2.281, 10.472], [1.619, 5.822, 18.033], [1.698, 5.361, 7.904], [4.661, 9.672, 12.705], [2.68, 9.256, 8.285], [3.698, 4.004, 10.742], [2.356, 9.854, 11.206], [7.14, 2.204, 12.697], [7.784, 0.582, 7.764], [1.443, 4.853, 6.374], [3.001, 4.612, 5.863], [3.954, 9.644, 11.258], [8.394, 4.509, 5.36], [8.338, 4.94, 8.609], [3.43, 1.327, 7.558], [1.965, 6.646, 8.844], [0.536, 7.417, 8.901], [7.42, 8.798, 11.618], [4.382, 4.26, 8.162], [9.498, 4.383, 9.571], [0.031, 8.687, 8.03], [7.431, 8.528, 7.606], [2.069, 9.86, 9.657], [4.613, 0.75, 13.094], [6.161, 9.172, 12.561], [0.649, 3.451, 6.281], [0.347, 5.81, 5.571], [7.269, 9.557, 10.156], [4.195, 2.248, 6.471], [9.213, 5.822, 5.886], [9.158, 5.789, 7.513], [7.167, 2.927, 11.233], [9.852, 1.128, 6.038], [3.712, 8.807, 13.707], [1.127, 2.138, 12.076], [8.248, 0.815, 6.21], [3.086, 7.684, 8.225], [8.273, 8.459, 6.191], [10.147, 2.132, 8.313], [3.638, 5.568, 11.209], [4.49, 3.278, 9.515], [3.798, 1.894, 9.03], [9.224, 9.271, 14.091], [8.893, 4.288, 14.328], [5.142, 6.133, 10.957], [8.95, 0.788, 23.441], [5.027, 9.625, 24.142], [7.065, 2.387, 15.396], [3.753, 2.482, 25.34], [5.226, 5.946, 23.829], [8.984, 9.796, 18.434], [6.315, 7.346, 20.256], [3.905, 4.083, 21.271], [7.854, 5.23, 20.259], [10.087, 5.611, 21.644], [5.617, 0.839, 19.607], [2.646, 7.508, 25.086], [5.398, 4.231, 19.964], [0.858, 4.158, 23.647], [5.12, 2.412, 23.799], [7.58, 0.746, 24.978], [0.189, 6.154, 23.629], [9.282, 7.687, 22.946], [4.912, 9.332, 21.934], [7.56, 0.112, 19.683], [2.406, 4.161, 24.949], [3.207, 9.463, 25.535], [8.722, 3.599, 23.14], [6.882, 3.769, 17.994], [-0.212, 2.356, 23.906], [1.332, 2.511, 20.029], [5.826, 7.894, 24.631], [6.675, 5.733, 25.327], [3.613, 4.065, 23.304], [6.141, 4.131, 23.422], [2.037, 7.454, 20.603], [8.54, 9.266, 24.94], [0.952, 8.103, 24.177], [0.822, 5.964, 19.859], [7.546, 6.795, 17.668], [3.334, 6.228, 17.211], [9.031, 3.771, 21.191], [7.801, 7.367, 24.501], [7.938, 9.295, 21.009], [8.949, 2.415, 25.459], [0.127, 2.493, 21.679], [1.275, 2.491, 25.512], [1.377, 5.917, 25.39], [0.93, 0.499, 23.971], [0.959, 8.63, 18.234], [8.184, 7.208, 21.147], [4.491, 4.625, 17.355], [5.456, 10.31, 15.404], [10.038, 9.596, 23.378], [3.68, 7.535, 23.428], [4.554, 5.905, 21.777], [6.285, 5.77, 18.953], [5.964, 10.302, 25.717], [4.974, 3.025, 18.405], [0.181, 9.51, 21.435], [10.196, 6.966, 16.341], [7.046, 6.661, 22.774], [4.226, 0.539, 21.125], [8.727, 3.15, 18.17], [9.313, 1.795, 16.964], [7.712, 4.059, 24.825], [0.264, 8.731, 14.053], [6.244, 0.684, 23.413], [2.31, 7.055, 15.464], [2.195, 0.639, 20.951], [6.474, 2.498, 25.308], [9.105, 5.791, 24.837], [3.63, 0.686, 23.464], [3.831, 5.774, 25.348], [4.288, 7.643, 20.859], [2.506, 0.882, 25.11], [4.828, 2.325, 21.778], [4.489, 3.408, 14.165], [8.287, 2.07, 19.945], [3.689, 9.388, 19.686], [8.493, 8.639, 15.411], [2.359, 4.509, 15.329], [4.702, 9.913, 17.63], [2.855, 1.858, 15.201], [1.05, 1.379, 16.755], [4.279, 6.592, 19.027], [1.567, 2.872, 17.725], [9.084, 8.112, 17.421], [4.976, 1.58, 17.032], [9.64, 7.205, 19.489], [0.284, 2.914, 15.194], [-0.251, 3.896, 19.476], [0.514, 5.916, 13.8], [0.562, 10.347, 16.001], [2.02, 4.474, 20.655], [0.188, 5.027, 15.481], [5.21, 1.615, 14.839], [8.784, 2.348, 14.255], [1.364, 9.533, 19.826], [10.182, 2.033, 12.795], [7.252, 4.533, 11.575], [1.993, 7.58, 13.631], [3.395, 2.54, 19.681], [9.617, 4.58, 16.999], [2.885, 0.021, 17.476], [1.691, 8.501, 11.86], [6.538, 9.522, 18.103], [1.812, 0.671, 11.953], [0.611, 0.879, 18.98]]}, "run_times": ["melt and quench of 2 cells with the learned potential PET-MAD, 64 runs (176 atoms): 2,322 to 5,152 s each on 4 vCPUs (AMD EPYC, Intel Xeon).", "r²SCAN relaxation, 127 runs (176 atoms): 468 to 9,899 s each on 16 vCPUs (AMD EPYC, Intel Xeon).", "HSE06 single point, 4 runs (176 atoms): 691 to 1,403 s each on 16 vCPUs (AMD EPYC, Intel Xeon)."]}